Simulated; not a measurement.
{"property": "binding energies and charge levels of a defect pair", "host": "bulk 2H-MoS₂", "formula": "MoS2", "space_group": "P6_3/mmc", "defect": "Se on a site of S next to Ta on a site of Mo", "symbol": "Se_S–Ta_Mo", "method": "The defects' values and the gaps are calculated by DFT, and not measured. The main ones are the hybrid HSE06's, with r²SCAN's beside them where those were obtained. The program is the DFT code, a plane-wave PAW code, at 420 eV, with one mean-value k-point in each supercell. In every functional the cell is held at the measured lattice, and the host's sites and the distances between them are r²SCAN's. At each charge r²SCAN relaxed many starts in the small cell (sites, bonds made or broken, spins and random moves), and the best of those in the main cell. HSE06 then relaxed the best few at the charges that might be stable, with further starts where a carrier might settle on one atom. Charged cells have Kumagai and Oba's correction (Phys. Rev. B 89, 195205), by our own code, with the static permittivity. Band edges are the perfect crystal's in the same functional, a hybrid's from a coarse mesh plus r²SCAN's change to a fine one, and they aren't shifted to the measured gap. As a check of the size, r²SCAN's lowest structures were relaxed again in the large cell. There is no spin–orbit coupling, dispersion term or vibrational energy. Each run's spin is collinear and fixed. Open shells with no net spin were tried only on dangling bonds in a covalent crystal, or where some moments had turned over by themselves. Holes on separate anions were mostly tried only with parallel spins, so their net spin is undecided.", "known_error": "Against 60 measured levels of pairs, most of them in Si and none a deep one in an oxide, this method's HSE06 missed by 0.09 eV on average and by at most 0.42, so close levels or spins may be in the wrong order, and 14 of the 60 came out metastable or at or beyond a band's edge. Against 18 measured binding energies HSE06 missed by 0.21 eV on average and by at most 0.74, nearly always binding too strongly. Other functionals' values weren't checked against measurements. Levels in wide-gap oxides and nitrides are probably less sure, since they move with the share of exact exchange. The large cell moved about 95% of r²SCAN's levels and bindings by 0.09 eV or less, though it tends to move a layered host's further. Searching 61 defects again, with three times the random moves, found a lower state in HSE06 for 5 of them, by 0.2 to 0.5 eV, and at 7 of 183 stable charges.", "definitions": "The two parts are nearest neighbours of their kinds of site, and an interstitial lies beside its partner or on an atom beside it. A binding energy is the separate parts' energy less the pair's, so it's positive where they attract. At a fixed charge the parts share it in the cheapest way that their counted states allow, which may leave a hole (h⁺) or an electron (e⁻) to the crystal. At a given Fermi level each has its own stable charge, and electrons come and go at that level. A neutral defect is the lowest of its neutral state and its charged ones with their carriers given to the crystal, at the band's edge or self-trapped. Each charge has the lowest sites, shape and spin that were found for it, so a level may join states on unlike sites. Levels are thermodynamic. Stable charges, structures and unlabelled values are HSE06's. A level at or just beyond an edge is of a localised state, and may lie inside the real gap, above all where HSE06's is too narrow. Another functional's values are for the same charges, from its own valence band, and may lie outside its own gap. They're left out where no such state was obtained in it, or its lowest isn't counted. A state isn't counted if a carrier has over 30% of its weight spread on the far half of the atoms, so shallow, hydrogen-like levels are missing, and such a donor or acceptor shows as charged across the gap. Nor is one in which the host breaks down at an extreme charge, by joining its anions with more holes than the parts bring or by further atoms leaving their sites, though most that have a milder charge's shape do count, as do most pairs with v_O at +2. Such states weren't searched in full. A state's energy is its cell's less the perfect cell's, with its electrons exchanged at the valence band's top and no reservoir for its atoms. Its nearest atoms are in Å from its middle. An atom's moment is the spin in its share of the cell, which can be a neighbour's dangling bond's. A small v is a vacancy.", "notes_with_values_in_HSE06_unless_they_name_another_method": ["Some of these results are doubtful; see the notes after them."], "band_gap_eV": {"HSE06": 1.44, "r2SCAN": 1.0}, "binding_energies": {"at_fixed_charge": [{"reaction": "Se_S(0) + Ta_Mo(-1) → Se_S–Ta_Mo(-1)", "binding_eV": {"HSE06": -0.06, "r2SCAN": -0.06, "r2SCAN_in_the_large_cell": -0.05}}], "by_fermi_level_in_HSE06": [{"fermi_level": "the valence band's top", "reaction": "Se_S(0) + Ta_Mo(-1) → Se_S–Ta_Mo(-1)", "binding_eV": {"HSE06": -0.06}}, {"fermi_level": "mid-gap", "reaction": "Se_S(0) + Ta_Mo(-1) → Se_S–Ta_Mo(-1)", "binding_eV": {"HSE06": -0.06}}, {"fermi_level": "the conduction band's bottom", "reaction": "Se_S(0) + Ta_Mo(-1) → Se_S–Ta_Mo(-1)", "binding_eV": {"HSE06": -0.06}}], "between_neutral_defects_in_HSE06": {"binding_eV": {"HSE06": -0.06}, "with_their_carriers_in_the_crystal": ["Se_S–Ta_Mo(-1)", "Ta_Mo(-1)"]}, "further_apart_in_r2SCAN": {"charge": -1, "about": "Some pairings beyond nearest neighbours, on the nearest pair's kinds of site, each relaxed once at its spin, with no search. A negative energy means that it's bound more strongly.", "pairings": [{"sites_apart_Å": 3.98, "energy_above_the_nearest_pair_eV": {"r2SCAN": -0.06}}, {"sites_apart_Å": 4.61, "energy_above_the_nearest_pair_eV": {"r2SCAN": -0.08}}, {"sites_apart_Å": 5.08, "energy_above_the_nearest_pair_eV": {"r2SCAN": -0.05}}]}}, "stable_charges_in_HSE06": [-1], "charge_transition_levels": [], "parts_alone": {"Se_S": {"stable_charges_in_HSE06": [0], "charge_transition_levels": []}, "Ta_Mo": {"stable_charges_in_HSE06": [-1], "charge_transition_levels": []}}, "states": [{"method": "HSE06", "charge": -1, "stable_for_fermi_levels_eV": [0.0, 1.44], "net_spin_μB": 0, "structure": "One Ta lies on a 6-fold site of Mo, with 5 S at 2.43 Å and 1 Se at 2.55 Å. One Se lies on a 3-fold site of S, with 2 Mo at 2.52 Å, 1 Ta at 2.55 Å and 5 S at 3.16 to 3.23 Å. Those two atoms are 2.55 Å apart.", "energy_eV": {"HSE06": -9543.025}, "of_which_Kumagai_Oba_correction_eV": 0.076, "nearest_atoms": ["Ta 0.82 0.47 0.85", "Se -0.82 -0.47 -0.85", "S 2.42 -0.47 2.41", "S -0.82 -0.47 2.38", "S 2.43 -0.47 -0.70", "S 0.80 2.34 2.41", "S 0.81 2.34 -0.69", "Mo -2.41 0.47 0.85", "Mo -0.79 -2.32 0.85", "S -3.97 -0.46 -0.68", "S -2.38 -3.22 -0.68", "Mo 3.99 0.46 0.86", "Mo 2.40 3.23 0.86", "S 0.81 -3.21 -0.68", "S -2.38 2.31 -0.67", "Mo -0.80 3.23 0.86", "Mo 2.40 -2.30 0.86"]}], "search": {"charges_tried": [-3, -2, -1, 0, 1], "r2SCAN_relaxations_in_the_small_cell": 221, "r2SCAN_relaxations_in_the_main_cell": 5, "HSE06_relaxations": 2}, "host_crystal": {"lattice": "measured (Physical Review B 65, 0921051, 2002), with the atoms relaxed in r²SCAN", "primitive_cell_Å": ["3.1690 0.0000 0.0000", "-1.5845 2.7444 0.0000", "0.0000 0.0000 12.3240"], "atoms_Å": ["Mo 0.0000 1.8296 3.0810", "Mo 1.5845 0.9148 9.2430", "S 0.0000 1.8296 7.6898", "S 1.5845 0.9148 4.6342", "S 1.5845 0.9148 1.5278", "S 0.0000 1.8296 10.7962"], "static_permittivity_in_r2SCAN_xx_yy_zz": [14.9, 14.9, 6.0], "supercells": {"small": {"atoms": 72, "nearest_image_Å": 11}, "main": {"atoms": 120, "nearest_image_Å": 12.7, "matrix": [[4, 0, 0], [0, -1, -1], [3, 5, 0]], "k_point": [0.23, 0.27, 0.25]}, "large": {"atoms": 240, "nearest_image_Å": 17.6}}}, "notes_on_the_results": {"notes_with_values_in_HSE06_unless_they_name_another_method": ["Se_S–Ta_Mo(0) has a state whose carrier is too diffuse for this cell (34% of it is on the far half of the atoms), which isn't counted. As the cell gives it, it would be stable by up to 0.08 eV, so a level near that band may be missing.", "Ta_Mo(0) has a state whose carrier is too diffuse for this cell (32% of it is on the far half of the atoms), which isn't counted. As the cell gives it, it would be stable by up to 0.09 eV, so a level near that band may be missing."]}, "run_times": ["search of many r²SCAN relaxations, four at a time, in the small cell, 8 runs (72 atoms): 702 to 1,542 s each on 16 vCPUs (AMD EPYC, Intel Xeon).", "r²SCAN relaxation, in the main cell, 12 runs: 51 to 128 s each on 8 vCPUs (AMD EPYC, Intel Xeon).", "HSE06 band edges, in the primitive cell (6 atoms): 14 s on 32 vCPUs (AMD EPYC).", "r²SCAN band edges, in the primitive cell, 2 runs (6 atoms): 10 s each on 32 vCPUs (AMD EPYC).", "HSE06 relaxation, in the main cell, 3 runs: 6 to 11 s each on one H100.", "r²SCAN relaxation, in the large cell: 50 s on 32 vCPUs (AMD EPYC).", "r²SCAN relaxation, in the large cell, 2 runs: 6 to 8 s each on one H100."]}